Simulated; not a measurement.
{"formula": "GdOs2Si2", "space_group": "I4/mmm", "property": "Bader charges", "method": {"name": "r²SCAN, with Bader's analysis of the density", "program": "our DFT code", "known_error": "In our tests on over 100 crystals, our DFT code's and VASP's mean charges of an element differed by 0.01 e in the median, and by about 0.3 e at most, in perchlorates, where our DFT code's match a calculation with all the electrons."}, "notes": ["A Bader charge is not an oxidation state: in a salt it's usually smaller, and in an alloy it also counts how the atoms share the space.", "Our own script averages the atoms' charges, and gives any maximum of the density on a bond between two like atoms of a non-metal or metalloid to those atoms.", "Electrons between the atoms, as in an electride, count as an atom's unless the density has a maximum there.", "The values leave out spin–orbit coupling.", "The remaining notes are on the crystal's structure and ground state.", "A non-collinear magnetic order, of which none was calculated, may be lower.", "r²SCAN can choose the wrong magnetic order in a metal."], "caution": "The crystal's structure or ground state is in some doubt; see the notes after the results.", "structure": {"cell": {"a": 4.174, "c": 9.679}, "sites": [["Gd", "2a", 0, 0, 0], ["Os", "4d", 0, 0.5, 0.25], ["Si", "4e", 0, 0, 0.3694]], "relaxed_in": "r²SCAN", "starting_structure": "a calculated one from the Materials Project"}, "values": {"mean_charges_e": {"Gd": 1.68, "Os": -1.5, "Si": 0.66}, "mean_basin_volumes_Å3": {"Gd": 16.3, "Os": 21.6, "Si": 12.4}}, "ground_state": {"method": "r²SCAN", "program": "our DFT code", "energy_above_hull_meV_per_atom": 0, "magnetic_order": "ferromagnetic", "kind_of_order_is_decided_in_this_method": false}, "notes_on_the_results": {"notes": ["The remaining notes are on the crystal's structure and ground state.", "The magnetic order is undecided, since the lowest states are too close to rank with confidence."]}, "run_times": {"this_property": ["Our DFT code, r²SCAN single point with Bader charges (5 atoms, 12×12×12 k-mesh, spin-polarised): 55 s on 4 vCPUs (AMD EPYC)."]}}